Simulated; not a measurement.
{"formula": "CuZn2InSe4", "space_group": "I-42m", "property": "point defect", "of": {"defect": "Cu on Zn's site"}, "method": {"name": "HSE06 supercell at one k-point, with the atoms held where r²SCAN left them after a search in PBEsol, and corrected for its size", "program": "VASP 6.6.1, with our DFT code for the band gap and the permittivities, our DFT code for the step to the valence-band top, and pydefect 0.10.1 for the correction", "known_error": "This sort of defect wasn't checked systematically, but donors' levels deeper than 0.1 eV were 0.3 eV from measured ones on average, and anion vacancies' 0.5 eV. Any check of this hybrid's levels against measurement, here or in the notes, used r²SCAN's step from the supercell's highest filled level to the valence-band top. None was repeated with the hybrid's own step, which is used here. That step is calculated in our DFT code, and is taken to be the same in VASP."}, "notes": ["Charges from +1 to −3 were calculated, in a supercell of 48 atoms whose images lie 10.7 Å apart. There, at one mean-value k-point, away from Γ, VASP relaxed 15 defect structures with PBEsol, and then, with r²SCAN, the best at each charge that the defect held. A relaxation stops, often at its first step in the second functional, once it is predicted to gain under 4 meV more in the first or 8 meV in the second, and that gain is counted. One that runs out of steps may have up to 50 meV left. The size correction (after Kumagai and Oba) uses a static permittivity of 11.0 to 11.2 by axis.", "Where Cu has a partly filled d or f shell, its levels are less sure, since its structures and spins are r²SCAN's, and a hybrid too can misplace such a shell.", "Only the nearest neighbours are listed, so longer bonds may be left out.", "The remaining notes are on the crystal's structure and ground state.", "r²SCAN puts Cu's and Ag's filled d levels too high, so such a compound's gap is typically 0.6 to 1.1 eV too narrow, and can close."], "caution": "Some of these results are doubtful; see the notes after them.", "structure": {"cell": {"a": 5.735, "c": 11.497}, "sites": [["Cu", "2a", 0, 0, 0], ["Zn", "4d", 0, 0.5, 0.25], ["In", "2b", 0, 0, 0.5], ["Se", "8i", 0.2356, 0.2356, 0.1284]], "relaxed_in": "r²SCAN", "starting_structure": "a calculated one from the Materials Project"}, "values": {"host_band_gap_eV": 1.43, "stable_charges": [0, -1], "further_charges_may_be_stable": true, "transition_levels": [{"charges": "0/-1", "above_valence_band_eV": null, "below_conduction_band_eV": null}]}, "ground_state": {"method": "r²SCAN", "program": "our DFT code", "energy_above_hull_meV_per_atom": 5, "magnetic_order": "none"}, "notes_on_the_results": {"notes": ["VASP then ran HSE06 on four of the defect's structures and on the perfect cell, with the atoms held. Those are the states that were stable in r²SCAN or might become so, and the hybrid hasn't tested any other charge. The valence-band top is the perfect cell's highest level, moved by HSE06's own step from its k-point to the true top, and the gap of 1.4 eV is HSE06's by our DFT code. The step from the perfect cell's highest filled level to the valence-band top is 0.30 eV, by two HSE06 runs in our DFT code on r²SCAN's structures: the perfect supercell at its one k-point, and the crystal's own cell on a k-mesh. Having only one k-point shifts that level, usually downwards through the exact exchange, and counting the step from it cancels that error.", "As the Fermi level rises through the gap, the defect's charge goes from 0 to −1. (0/−1) isn't settled: at a charge of 0, the study in r²SCAN, with self-interaction taken out, traps its hole, and the hybrid binds it less than that study does, and by under 0.6 eV if at all, on a structure from that study. It isn't known whether the defect can turn positive.", "Counting from the valence-band top, the study from r²SCAN's energies, in the same gap, has (0/−1) at 0.68 eV.", "At a charge of −1, it has 4 Se at 2.41 Å, where Zn had 4 Se at 2.47 Å.", "These further numbers aren't settled. A state at a charge of 0 isn't counted, since a carrier is bound less than in r²SCAN with its self-interaction taken out. If it is counted, then by HSE06's own states, at +1, 0 and −1, (0/−1) lies 0.28 eV above the valence-band top."]}, "run_times": {"this_property": ["Our DFT code, r²SCAN single point (8 atoms, 75 k-points): 10 s on 4 vCPUs (AMD EPYC).", "Our DFT code, HSE06 single point (8 atoms, 75 k-points): 33 s on 16 vCPUs (AMD EPYC).", "Our DFT code, r²SCAN single point with band energies (8 atoms, 5×5×5 k-mesh, bands at 4 k-points): 12 s on 4 vCPUs (AMD EPYC).", "Our DFT code, r²SCAN DFPT Γ-point phonons, permittivity and Born charges with their ground state (8 atoms, 200 k-points, further k-points of its own for the field's response): 70 s on 16 vCPUs (AMD EPYC).", "pydefect, finite-size charge corrections, 21 runs: 2 to 3 s each on 4 vCPUs, summing to 44 s.", "Our DFT code, HSE06 single point of the perfect supercell for the step to the valence-band top (48 atoms, 1 k-point): 12 s on 16 vCPUs (Intel Xeon).", "Our DFT code, HSE06 single point with band edges for the step to the valence-band top (8 atoms, 125 k-points): 14 s on 16 vCPUs (Intel Xeon).", "Its runs, timed or not, include those on the perfect crystal, and the semilocal search for the defect's structures."]}}